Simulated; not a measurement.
{"formula": "CaGa2Se4", "space_group": "Fddd", "property": "point defect", "of": {"defect": "Ga on Ca's site", "site": ["Ca", "8a", 0.125, 0.125, 0.125]}, "method": {"name": "r²SCAN supercell at one k-point, searched from several starting structures in PBEsol, corrected for its size, and set against HSE06's band edges", "program": "VASP 6.6.1, with our DFT code for the band edges and the permittivity, and pydefect 0.10.1 for the correction"}, "notes": ["The remaining notes are on the crystal's structure and ground state.", "The gap in r²SCAN is typically 20 to 30% too narrow, by our tests."], "caution": "Some of these results are doubtful; see the notes after them.", "values": {"host_band_gap_eV": 3.03, "stable_charges": [1, 0, -1], "transition_levels": [{"charges": "+1/0", "above_valence_band_eV": 0.86, "below_conduction_band_eV": 2.17}, {"charges": "0/-1", "above_valence_band_eV": 1.02, "below_conduction_band_eV": 2.01}], "formation_energy_with_fermi_level_at_valence_band_top_eV": {"+1": 0.74, "0": 1.6, "-1": 2.63}, "formation_energy_with_fermi_level_in_mid_gap_eV": 1.11, "growth_for_these_energies": {"favours_the_defect": "most", "chemical_potentials_from_elements_at_0_K_eV": {"Ga": -0.64, "Ca": -3.96}, "in_equilibrium_with": ["solid Ga₇Se₁₀ (structure by analogy)", "solid GaSe from the Materials Project"]}, "opposite_growth": {"chemical_potentials_from_elements_at_0_K_eV": {"Ga": -1.79, "Ca": -4.65}, "in_equilibrium_with": ["elemental Se", "solid CaSe from the Materials Project"], "adds_to_formation_energy_eV": 0.46}, "unpaired_electrons": {"+1": 0, "0": 1, "-1": 0}, "capture_of_a_carrier": {"charge_before": 0, "captures": "electron", "zero_phonon_line_eV": 2.01, "relaxation_energy_eV": 0.62, "mean_phonon_energy_meV": 18, "huang_rhys_factor": 34.7, "classical_barrier_to_nonradiative_capture_eV": 0.78, "emission_peak_if_radiative_eV": 1.39, "emission_width_at_300_K_eV": 0.43}}, "structure": {"origin_choice": 2, "cell": {"a": 12.737, "b": 21.107, "c": 21.213}, "sites": [["Ca", "8a", 0.125, 0.125, 0.125], ["Ca", "8b", 0.125, 0.125, 0.625], ["Ca", "16g", 0.125, 0.125, 0.3729], ["Ga", "32h", 0.0848, 0.3044, 0.2497], ["Ga", "32h", 0.1237, 0.2612, 0.7506], ["Se", "32h", 0.0021, 0.0932, 0.2486], ["Se", "32h", 0.016, 0.083, 0.7514], ["Se", "32h", -0.0016, 0.2502, 0.1631], ["Se", "32h", 0.0016, 0.2501, 0.6636]], "relaxed_in": "r²SCAN", "starting_structure": "a measured one from the Crystallography Open Database"}, "ground_state": {"method": "r²SCAN", "program": "our DFT code", "energy_above_hull_meV_per_atom": 0, "magnetic_order": "none"}, "notes_on_the_results": {"notes": ["Charges from +1 to −1 were calculated, in a supercell of 56 atoms whose images lie 12.3 Å apart. There, at one mean-value k-point, away from Γ, VASP relaxed 14 defect structures with PBEsol, and then, with r²SCAN, the best at each charge that the defect held. A relaxation stops, often at its first step in the second functional, once it is predicted to gain under 4 meV more in the first or 8 meV in the second, and that gain is counted. One that runs out of steps may have up to 50 meV left. The size correction (after Kumagai and Oba) uses a static permittivity of 9.8 to 12.6 by axis. Of three sites it is on the one that is lowest at a charge of +1, by 0.01 and 0.16 eV in PBEsol. Its other charges were started only there, and on another site its levels may differ.", "Aligned by the mean electrostatic potential, HSE06's valence-band top lies 0.28 eV below r²SCAN's, and its conduction-band bottom 0.31 eV above r²SCAN's, whose gap is 2.44 eV with the supercell's settings. Unless it is said below, a deep level stays put while those edges move, so its depth changes by that edge's shift.", "At a charge of +1, it has 4 Se at 2.42 to 2.66 Å, where Ca had 8 Se at 3.13 to 3.20 Å (of which 4 Se are now 3.61 to 4.39 Å away), and lies 1.3 Å off the site. At a charge of 0, with one unpaired electron and 46% of the atoms' spin on one Ga, it has 4 Se at 2.60 to 2.94 Å, where Ca had 8 Se at 3.13 to 3.20 Å (of which 4 Se are now 3.40 to 4.00 Å away), and lies 0.9 Å off the site. At a charge of −1, it has 8 Se at 3.16 to 3.28 Å, where Ca had 8 Se at 3.13 to 3.20 Å.", "At a charge of 0 the defect can capture an electron from the conduction-band bottom, which frees 2.01 eV. The atoms then move, by 7.8 amu^½ Å in mass-weighted distance, and give 0.62 eV to phonons, so the emission peaks at 1.39 eV. Of that relaxation, 0.11 eV is the correction for the cell's size, mostly for the ions' polarisation beyond it. The motion and its forces are only those within the cell. By the forces that set off that motion, the phonons' mean energy is 18 meV, and so the Huang–Rhys factor is 35. That makes the band 0.25 eV wide at half its height in the cold, and 0.43 eV at 300 K. The two states' parabolas cross 0.78 eV up, which is the classical barrier to capture without light. Any error in HSE06's gap passes into these energies. Stiff modes rule the phonons' mean energy, so the Huang–Rhys factor is a lower bound. In our tests in GaN, this method's emission peaks were 0.15 to 0.9 eV too low.", "With the Fermi level less than 0.40 eV below the conduction-band bottom its energy is below zero, so it would form until it had pushed the Fermi level back.", "The charge 0 is stable by only 0.08 eV, which is within this method's error, so it may not be stable at all. Only the nearest neighbours are listed, so longer bonds may be left out. HSE06 often makes so wide a gap too narrow, by a few tenths of an eV or, in the widest, by over 2 eV, so levels may lie further from one edge or both than is given, and one just inside the true gap may be missed. The edges' error also passes into the formation energies of charged states, and of those with a shallow or localised carrier.", "The remaining notes are on the crystal's structure and ground state.", "An estimate puts this formula's other structure higher. It rests on a stored DFT result in our DFT code's r²SCAN+rVV10, shifted by a fit to the scale of our DFT code's r²SCAN. Only the shift depends on a structure that a learned potential relaxed."], "on_the_method": {"known_error": "This sort of defect wasn't checked systematically, but donors' levels deeper than 0.1 eV were 0.4 eV from measured ones on average, and anion vacancies' 0.6 eV; formation energies were 0.5 eV off for Schottky and Frenkel pairs, nearly all in halides, and a like calculation of neutral oxygen vacancies was 0.8 eV off."}}, "run_times": {"this_property": ["Our DFT code, r²SCAN single point (56 atoms, 2×2×2 k-mesh): 39 s on 4 vCPUs (AMD EPYC).", "Our DFT code, HSE06 single point with band energies (56 atoms, 4 k-points, bands at 3 k-points): 15 min on 32 vCPUs (AMD EPYC).", "Our DFT code, r²SCAN single point with band energies (56 atoms, 3×3×3 k-mesh, bands at 4 k-points): 35 s on 16 vCPUs (AMD EPYC).", "Our DFT code, r²SCAN DFPT Γ-point phonons, permittivity and Born charges with their ground state (56 atoms, 16 k-points, further k-points of its own for the field's response): 9.6 min on 16 vCPUs (AMD EPYC).", "pydefect, finite-size charge corrections, 15 runs: 2 to 3 s each on 4 vCPUs, summing to 31 s.", "Its runs, timed or not, include those on the perfect crystal, and any on an element, but not those behind its hull of competing phases."]}}